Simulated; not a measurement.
{"formula": "Ca2Cu3Ga4", "space_group": "Fmmm", "property": "relaxed structure and formation energy", "method": {"name": "r²SCAN", "program": "dft", "known_error": "On alloys and other crystals with few anions or none in our tests, it missed measured formation enthalpies by 0.05 eV per atom and volumes by 1.5% on average. Its competing phases and elements may have used any of our builds. Put on one zero, their energies agreed within 0.13 meV per atom in nine of ten, but about one magnetic run in fifty ended in another state."}, "notes": ["A learned potential took the relaxation's first steps, and DFT finished it. No distortion of lower symmetry was looked for, except any that an order of spins or orbitals brings, so the crystal may be unstable against one.", "The hull is built from a list of measured and predicted phases of these elements, in the same method. Most of those were relaxed by a learned potential and then loosely by DFT, which in a few left the potential's cell as it was.", "In our tests the cohesive energies of 22 transition metals missed by 0.4 eV per atom on average, and a compound carries its elements' errors in proportion.", "The states at the Fermi level are averaged over about 0.1 eV.", "A label such as Cu1 counts that element's sites, in the structure's order.", "The formation energy is relative to fcc Ca, fcc Cu and α-Ga.", "Our list of phases has no other structure of this formula, so none was compared."], "structure": {"cell": {"a": 5.28, "b": 9.583, "c": 12.698}, "sites": [["Ca", "8i", 0, 0, 0.363], ["Cu", "4a", 0, 0, 0], ["Cu", "8e", 0.25, 0.25, 0], ["Ga", "16m", 0, 0.1795, 0.157]], "relaxed_in": "r²SCAN", "before_relaxation": {"source": "a calculated one from the Alexandria database", "space_group": "Fmmm", "cell": {"a": 5.368, "b": 9.575, "c": 12.861}, "sites": [["Ca", "8i", 0, 0, 0.3642], ["Cu", "4a", 0, 0, 0], ["Cu", "8e", 0.25, 0.25, 0], ["Ga", "16m", 0, 0.1773, 0.1594]]}}, "values": {"formation_energy_eV_per_atom": -0.277, "energy_above_hull_meV_per_atom": 124, "cohesive_energy_eV_per_atom": 3.3, "band_gap_eV": 0.0, "states_at_fermi_level_per_eV_per_atom": 0.44, "unenhanced_sommerfeld_coefficient_mJ_per_K2_per_mol_of_atoms": 1.03, "density_g_per_cm3": 5.68, "volume_Å3_per_atom": 17.85, "magnetic_order": "none", "dimensions_of_bonding": 3, "is_polar": false, "nearest_neighbours_Å": {"Cu–Ga": 2.48, "Ca–Ga": 3.08}, "neighbours": {"Ca": "8 Ga (2 at 3.08, 2 at 3.13 and 4 at 3.16 Å), 6 Cu (2 at 3.16 and 4 at 3.24 Å) and 1 Ca at 3.48 Å", "Cu1": "4 Ga at 2.63 Å, 4 Cu at 2.74 Å and 4 Ca at 3.16 Å [icosahedron]", "Cu2": "4 Ga at 2.48 Å, 4 Cu (2 at 2.64 and 2 at 2.74 Å) and 4 Ca at 3.24 Å [icosahedron]", "Ga": "3 Cu (2 at 2.48 and 1 at 2.63 Å), 3 Ga (1 at 2.72 and 2 at 2.97 Å) and 4 Ca (1 at 3.08, 1 at 3.13 and 2 at 3.16 Å)"}, "lowest_mixture_of_other_formulas": [{"formula": "CaGa2", "space_group": "P6_3/mmc", "share_of_atoms": 0.667, "formation_energy_eV_per_atom": -0.601, "structure_is_from": "the Materials Project"}, {"formula": "Cu", "share_of_atoms": 0.333}], "energy_above_that_mixture_meV_per_atom": 124}, "notes_on_the_results": {"notes": ["No lower state came from starting with parallel spins."]}, "run_times": {"relaxation_and_ground_state": ["The learned potential PET-MAD, first guess at the structure, which DFT may not use (9 atoms): 10 s on 4 vCPUs (AMD EPYC).", "r²SCAN single point, 5 runs (9 atoms): from 9 s (63 k-points, spin-polarised) to 24 s (675 k-points) on 4 vCPUs (AMD EPYC), summing to 78 s.", "r²SCAN relaxation, 2 runs (9 atoms): 11 s (245 k-points, 8 steps) and 22 s (675 k-points, 7 steps) on 16 vCPUs (AMD EPYC).", "r²SCAN single point with band energies (9 atoms, 256 k-points, bands at 258 k-points): 13 s on 16 vCPUs (AMD EPYC).", "Together these used 18 vCPU-minutes."]}}